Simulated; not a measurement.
{"formula": "KScO2", "space_group": "R-3m", "property": "point defect", "of": {"defect": "Fe on Sc's site"}, "method": {"name": "DD-RSH-CAM supercell at one k-point, with the atoms held where r²SCAN left them after a search in PBEsol, and corrected for its size", "program": "VASP 6.6.1, with our DFT code for the band gap and the permittivities, and pydefect 0.10.1 for the correction", "known_error": "Only four levels of V to Ni in semiconductors were checked, which were 0.5 eV from measured ones on average and up to 1.2."}, "notes": ["Charges from +3 to −3 were calculated, in a supercell of 64 atoms whose images lie 9.6 Å apart. There, at one mean-value k-point, away from Γ, VASP relaxed 36 defect structures with PBEsol, and then, with r²SCAN, the best at each charge that the defect held. A relaxation stops, often at its first step in the second functional, once it is predicted to gain under 4 meV more in the first or 8 meV in the second, and that gain is counted. One that runs out of steps may have up to 50 meV left. The size correction (after Kumagai and Oba) uses a static permittivity of 8.4 to 19.0 by axis.", "In our tests on nine oxides of Zn, Cd or main-group metals, DD-RSH-CAM's gap was always wider than the measured one, by 0.7 eV on average. So this gap may be too wide, and levels may lie nearer one edge or both than is given.", "The remaining notes are on the crystal's structure and ground state.", "The gap in r²SCAN is typically 20 to 30% too narrow, by our tests."], "caution": "Some of these results are doubtful; see the notes after them.", "values": {"host_band_gap_eV": 7.14, "stable_charges": null, "transition_levels": [{"charges": "+3/+2", "above_valence_band_eV": null, "below_conduction_band_eV": null}, {"charges": "+2/0", "above_valence_band_eV": null, "below_conduction_band_eV": null}, {"charges": "0/-1", "above_valence_band_eV": null, "below_conduction_band_eV": null}]}, "structure": {"cell": {"a": 3.213, "c": 18.314}, "sites": [["K", "3a", 0, 0, 0], ["Sc", "3b", 0, 0, 0.5], ["O", "6c", 0, 0, 0.226]], "relaxed_in": "r²SCAN", "starting_structure": "a calculated one from the Materials Project"}, "ground_state": {"method": "r²SCAN", "program": "our DFT code", "energy_above_hull_meV_per_atom": 0, "magnetic_order": "none"}, "notes_on_the_results": {"notes": ["VASP then ran DD-RSH-CAM on eight of the defect's structures and on the perfect cell, with the atoms held. Those are the states that were stable in r²SCAN or might become so, with any other spin that lay lowest in PBEsol but that neither of the two could hold, and the hybrid hasn't tested any other charge. The valence-band top is the perfect cell's highest level, moved by r²SCAN's step from its k-point to the true top, and the gap of 7.1 eV is DD-RSH-CAM's by our DFT code. DD-RSH-CAM's share of exact exchange falls from 100% at short range to 28% at long range, which is the inverse of the crystal's electronic permittivity, and is half way between at 0.3 Å.", "As the Fermi level rises through the gap, the defect's charge seems to go from +3 to +2, then 0, then −1. (+3/+2) isn't settled, and came out 0.59 eV above the valence-band top and 6.55 eV below the conduction-band bottom. (+2/0) isn't settled, and came out 1.02 eV above the valence-band top and 6.12 eV below the conduction-band bottom. It takes more than one electron at once, but there the charge +1 lies 0.02 eV higher, so near that a negative U isn't shown. (0/−1) isn't settled, and came out 4.75 eV above the valence-band top and 2.39 eV below the conduction-band bottom.", "Counting from the valence-band top, the study from r²SCAN's energies, in HSE06's gap of 5.4 eV, has (+2/+1) at 1.25 eV; (+1/0) at 1.43 eV; (0/−1) at 3.52 eV; (−1/−2) at 5.27 eV. That puts (+2/+1) 4.11 eV, (+1/0) 3.93 eV, (0/−1) 1.84 eV and (−1/−2) 0.09 eV below HSE06's conduction-band bottom.", "At a charge of −1, with four unpaired electrons and 94% of the atoms' spin on one Fe, it has 6 O at 2.15 to 2.23 Å, where Sc had 6 O at 2.15 Å. At a charge of 0, with five unpaired electrons and 88% of the atoms' spin on one Fe, it has 6 O at 2.11 Å, where Sc had 6 O at 2.15 Å. At a charge of +2, with three unpaired electrons and 77% of the atoms' spin on one Fe, it has 6 O at 1.93 Å, where Sc had 6 O at 2.15 Å. At a charge of +3, with two unpaired electrons and 62% of the atoms' spin on one Fe, it has 6 O at 1.92 Å, where Sc had 6 O at 2.15 Å.", "At a charge of +3, DD-RSH-CAM leaves a force of 2.6 eV/Å, net of any in the perfect cell, on an atom, so that state might gain up to some tenths of an eV by relaxing.", "Where Fe has a partly filled d or f shell, its levels are less sure, since its structures and spins come from semilocal functionals, and a hybrid too can misplace such a shell. At a charge of +3 the host's own atoms have taken moments in the hybrid, which the runs without spin lack. That can make it far too stable, so these levels and energies can't be trusted.", "No charge more positive than +3 was calculated, though it may reach one, so a level may be missing. Only the nearest neighbours are listed, so longer bonds may be left out."]}, "run_times": {"this_property": ["Our DFT code, r²SCAN DFPT permittivity and Born charges with their ground state (4 atoms, 196 k-points, further k-points of its own for the field's response): 10 s on 4 vCPUs (AMD EPYC).", "Our DFT code, RPA@r²SCAN dielectric matrix at one q-point with its ground state (4 atoms, 16 k-points, 490 empty bands, 150 eV screening cutoff): 3 s on 4 vCPUs (Intel Xeon).", "Our DFT code, DD-RSH-CAM single point (4 atoms, 100 k-points): 77 s on 16 vCPUs (Intel Xeon).", "Our DFT code, DD-RSH-CAM's screened stand-in single point with band energies (4 atoms, 100 k-points, bands at 4 k-points): 73 s on 16 vCPUs (Intel Xeon).", "Our DFT code, r²SCAN single point (4 atoms, 196 k-points): 2 s on 4 vCPUs (AMD EPYC).", "Our DFT code, HSE06 single point with band energies (4 atoms, 100 k-points, bands at 4 k-points): 77 s on 16 vCPUs (Intel Xeon).", "Our DFT code, r²SCAN single point with band energies (4 atoms, 432 k-points, bands at 4 k-points): 4 s on 4 vCPUs (AMD EPYC).", "Our DFT code, r²SCAN DFPT Γ-point phonons, permittivity and Born charges with their ground state (4 atoms, 196 k-points, further k-points of its own for the field's response): 13 s on 4 vCPUs (AMD EPYC).", "pydefect, finite-size charge corrections, 45 runs: 2 to 3 s each on 4 vCPUs, summing to 1.8 min.", "Its runs, timed or not, include those on the perfect crystal, and the semilocal search for the defect's structures."]}}